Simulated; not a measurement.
{"what": "The least recoil energy that knocks SiH off a surface, as in sputtering and in the ion step of plasma atomic layer etching", "surface": "bare Si(111), with adatoms and rest atoms (2×2), then modified (added H: 8 in the cell, or 5.2 per nm²)", "kick": "It's given to the group SiH, led by its Si, along the outward normal.", "series": "Other records change the material, its ending, the modifier, its coverage, the kicked atoms or the angle.", "method": "Born–Oppenheimer molecular dynamics in plane-wave PAW DFT, with r²SCAN in VASP, a cutoff of 400 eV and no dipole correction. It has a shifted 2×2 mesh, Gaussian smearing of 0.08 eV, whose free energy it follows, and the PAW files H and Si.", "search": "The kicked atoms are given one common velocity, and the rest start still, at 0 K. Velocity Verlet moves them on VASP's forces, with no thermostat and a time step that keeps each move under about 0.1 Å. As bonds stretch, the electrons are solved again from spin-polarised starts, and a lower state is taken. A trial near the threshold then goes back to about where that state became the lower. The energy that it still gains is added to the outward motion of the kicked atoms and their ligands. A trial ends once the leading atom has turned back, or has come clear, with whatever it carries, by 2.5 Å more than the covalent radii's sum and at least 4 Å, or by 0.8 Å less once it's over the whole slab and pulled by under 0.2 eV/Å. One that does neither in 1.6 ps or 700 steps, or that nears the slab's next image, counts as not leaving. One that is clear counts as leaving if it has energy to spare. That is its kinetic energy along the normal, less the binding that remains and the numerical drift of the total energy, of which a hot molecule, or one with atoms that weren't kicked, is charged only its rise's share. The binding comes from the slab and the fragment calculated apart, each neutral and as it stands. Kicks are tried until one that takes it off and one that doesn't lie within 6%. That assumes that a stronger kick never does less, which can fail where the atom runs into others or can take them with it. Where that seemed likely, a weaker kick was tried too.", "limits": "This is one site and one direction, and counts only the first flight. What leaves is taken to be neutral, and the electrons stay in their lowest state that was found. Their total spin is free to change, which a real flight may be too quick for, and would then cost more. There are no vibrations, which would spread the threshold, and no spin–orbit coupling, which would lower it for a heavy open-shell atom. It isn't the ion energy at which sputtering begins, since an ion passes on only part of its energy, and that has to be turned outwards.", "check_against_measurements": "Three thresholds in r²SCAN were checked against electron-beam damage. A threshold's largest part is the energy to free an atom, which was checked by 24 elements' cohesive energies, without zero-point or spin–orbit terms. In r²SCAN those are a mean of 0.36 eV (6%) off, and the differences between elements 0.51 eV (25%), of which 94% have the right sign. The three thresholds meet the marks that were set beforehand, but those differences miss theirs, of 20%, so a comparison between elemental solids is rough. Si's own cohesive energy is 4.67 eV, 0.2% over its sublimation enthalpy at 298 K (CODATA, 1989). Its bonds to other elements weren't checked.", "slab": "H₂₀Si₇₅, over 154 Å². The slab was cut from the bulk crystal, with 3 bilayers, adatoms on T4 sites and an H-capped back. The lowest bilayer and its H are held. Of the surface before its modification: The (2×2) pattern is a model of the real face's larger 7×7 reconstruction. The modified layer is the lowest, in r²SCAN+rVV10 in our DFT code, of those that learned potentials proposed after 5,640 trial structures. A plasma leaves a layer that is less ordered, and often thicker. Its lattice is r²SCAN+rVV10's, from our DFT code. Its free atoms were relaxed in r²SCAN in VASP, to a largest force of 0.03 eV/Å.", "threshold_in_r²SCAN": {"eV": 7.49, "between_eV": [7.328, 7.648], "found": "as the middle of those two kicks, to within 2.1%", "the_Si_leaves_just_above_it_as": "SiH", "ratio_to_the_frozen_removal_energy": 1.29}, "the_kicked_atoms": {"about": "In r²SCAN, before the kick. Bonds are judged by distance, up to 1.25 times the covalent radii's sum, but none is counted between a compound's cations, and only one for an H on a non-metal. Bader's charges scatter by about 0.1 e between like atoms, and divide a bond between the host's own atoms unreliably.", "kicked_mass_Da": 29.1, "depth_of_the_Si_under_the_highest_atom_Å": 1.25, "bonds_to_the_rest_Å": {"Si–Si": [2.4, 2.45, 2.52]}, "bonds_within_the_group_Å": {"Si–H": [1.5]}, "Bader_charges_e": {"the_kicked_Si": 0.66, "the_whole_group": 0.05, "mean_of_the_atoms_that_hold_it": {"Si": 0.06}}, "the_slab's_gap_on_these_k_points_eV": 1.38}, "frozen_removal_energy": {"about": "The energy to take the kicked atoms far away with every atom frozen, theirs and the slab's, as single points on the r²SCAN structure. The slab and the free atoms are each neutral, and each the lowest that a few starting spins led to. The other methods start from r²SCAN's electronic states, and only rVV10 has long-range dispersion. Nothing relaxes, so it's more than a desorption energy.", "eV": {"r²SCAN": 5.82, "r²SCAN+rVV10": 5.96, "PBEsol": 6.1, "RPBE": 5.33, "HSE06": 5.88}, "the_methods": "agree that it costs energy", "spread_eV": 0.76, "spread_%_of_r²SCAN's": 13.1, "moments_in_r²SCAN_μB": {"free SiH": 1, "the slab that is left": 1.0}}, "trials_in_r²SCAN": [{"kick_eV": 7.328, "outcome": "the Si turned back", "after_fs": 167, "steps_calculated": 151, "highest_rise_of_the_group's_centre_Å": 3.99, "gained_by_changes_of_spin_state_eV": 0.03, "drift_of_the_total_energy_%_of_the_kick": -0.2}, {"kick_eV": 7.648, "outcome": "SiH leaves", "after_fs": 169, "steps_calculated": 159, "highest_rise_of_the_group's_centre_Å": 5.01, "kinetic_energy_along_the_normal_eV": 0.27, "binding_that_remains_eV": 0.12, "spare_eV": 0.15, "gained_by_changes_of_spin_state_eV": 0.06, "drift_of_the_total_energy_%_of_the_kick": 0.1}, {"kick_eV": 7.867, "outcome": "SiH leaves", "after_fs": 129, "steps_calculated": 120, "highest_rise_of_the_group's_centre_Å": 4.7, "kinetic_energy_along_the_normal_eV": 0.76, "binding_that_remains_eV": 0.08, "spare_eV": 0.68, "gained_by_changes_of_spin_state_eV": 0.07, "drift_of_the_total_energy_%_of_the_kick": 0.1}, {"kick_eV": 8.445, "outcome": "SiH leaves", "after_fs": 96, "steps_calculated": 73, "highest_rise_of_the_group's_centre_Å": 4.32, "kinetic_energy_along_the_normal_eV": 1.71, "binding_that_remains_eV": 0.07, "spare_eV": 1.63, "gained_by_changes_of_spin_state_eV": 0.01, "drift_of_the_total_energy_%_of_the_kick": 0.1}], "the_slowest_flight_that_left": {"about": "In r²SCAN, after the kick of 7.648 eV. The rise, the kinetic energy and the pull are along the normal, for the centre of mass of the kicked atoms with any ligands that hung on them, less any that have broken away. Their moment is that within the PAW spheres, which hold only part of it.", "columns": ["fs", "rise_Å", "kinetic_energy_eV", "the_cell's_potential_energy_eV", "pull_back_eV_per_Å", "moment_μB"], "rows": [[7.69, 0.54, 6.7, 0.95, 3.0, 0.0], [15.66, 1.03, 5.02, 2.57, 3.54, 0.0], [25.5, 1.55, 3.38, 4.03, 2.57, 0.26], [36.26, 2.01, 2.39, 4.7, 1.72, 0.28], [49.77, 2.51, 1.72, 4.66, 1.28, 0.05], [66.95, 3.03, 1.15, 5.04, 0.81, 0.06], [85.87, 3.52, 0.89, 5.22, 0.51, 0.25], [108.49, 4.02, 0.6, 5.45, 0.5, 0.26], [135.3, 4.51, 0.43, 5.78, 0.31, 0.28], [167.84, 5.0, 0.27, 5.73, 0.21, 0.28]], "hardest_pull_eV_per_Å": 3.55, "at_a_rise_of_Å": 0.95, "as_SiH_comes_clear": {"angle_from_the_normal_deg": 59, "kinetic_energy_of_its_sideways_motion_eV": 0.75, "kinetic_energy_of_its_rotation_and_vibration_eV": 0.32, "kinetic_energy_of_the_slab_eV": 0.58, "largest_move_of_an_atom_of_the_slab_Å": 1.09}}, "tests_of_the_method": {"The frozen removal energy in r²SCAN on a Γ-centred 3×3 mesh": {"eV": 5.82, "difference_eV": 0.0, "difference_%": 0.0}}, "structure": {"about": "In Å, with atoms counted from 0.", "cell": [[13.315, 0.0, 0.0], [-6.657, 11.531, 0.0], [0.0, 0.0, 25.6]], "symbols": ["Si", "Si", "Si", "Si", "Si", "Si", "Si", "Si", "Si", "Si", "Si", "Si", "Si", "Si", "Si", "Si", "Si", "Si", "Si", "Si", "Si", "Si", "Si", "Si", "H", "H", "H", "H", "H", "H", "H", "H", "H", "H", "H", "H", "Si", "Si", "Si", "Si", "Si", "Si", "Si", "Si", "Si", "Si", "Si", "Si", "Si", "Si", "Si", "Si", "Si", "Si", "Si", "Si", "Si", "Si", "Si", "Si", "Si", "Si", "Si", "Si", "Si", "Si", "Si", "Si", "Si", "Si", "Si", "Si", "Si", "Si", "Si", "Si", "Si", "Si", "Si", "Si", "Si", "Si", "Si", "Si", "Si", "Si", "Si", "H", "H", "H", "H", "H", "H", "H", "H"], "positions": [[2.219, 0.0, 3.497], [2.219, 3.844, 3.497], [-1.11, 5.766, 3.497], [-1.11, 9.609, 3.497], [5.548, 1.922, 3.497], [2.219, 7.687, 3.497], [8.877, 0.0, 3.497], [8.877, 3.844, 3.497], [5.548, 5.766, 3.497], [5.548, 9.609, 3.497], [-1.11, 1.922, 3.497], [-4.438, 7.687, 3.497], [0.0, 0.0, 4.282], [0.0, 3.844, 4.282], [-3.329, 5.766, 4.282], [-3.329, 9.609, 4.282], [3.329, 1.922, 4.282], [0.0, 7.687, 4.282], [6.658, 0.0, 4.282], [6.658, 3.844, 4.282], [3.329, 5.766, 4.282], [3.329, 9.609, 4.282], [9.986, 1.922, 4.282], [6.658, 7.687, 4.282], [2.221, 0.004, 2.0], [2.236, 3.848, 2.002], [-1.115, 5.782, 2.002], [-1.116, 9.598, 2.002], [5.542, 1.939, 2.002], [2.221, 7.691, 2.0], [8.894, 0.004, 2.002], [8.879, 3.847, 2.0], [5.541, 5.754, 2.002], [5.542, 9.626, 2.002], [12.199, 1.91, 2.002], [-4.421, 7.691, 2.002], [-3.287, 9.615, 6.617], [3.333, 1.918, 6.658], [0.016, 3.842, 6.668], [0.008, 7.683, 6.659], [6.657, -0.025, 6.681], [3.31, 5.741, 6.613], [3.301, 9.647, 6.604], [9.972, 1.949, 6.629], [6.653, 3.844, 6.65], [6.673, 7.627, 6.572], [-0.023, 0.046, 6.599], [9.975, 5.773, 6.658], [7.75, 9.604, 7.13], [1.123, 1.903, 7.483], [-2.214, 3.857, 7.436], [-2.219, 7.69, 7.458], [4.426, 0.0, 7.499], [1.121, 5.773, 7.485], [1.127, 9.579, 7.516], [7.758, 1.919, 7.44], [4.437, 3.849, 7.452], [4.437, 7.704, 7.187], [11.08, 0.028, 7.389], [7.758, 5.754, 7.506], [-2.219, 7.737, 9.828], [4.413, -0.046, 9.895], [1.103, 1.823, 9.872], [1.195, 5.784, 9.869], [1.232, 9.532, 9.921], [4.423, 3.885, 9.818], [4.517, 7.715, 9.443], [11.109, 0.043, 9.727], [7.76, 1.924, 9.796], [7.702, 5.816, 9.91], [-5.554, 9.583, 9.391], [11.104, 3.886, 9.791], [-4.488, 7.801, 10.504], [2.11, -0.236, 10.581], [12.183, 1.943, 10.559], [-1.08, 5.808, 10.574], [-1.029, 9.597, 10.617], [2.212, 3.779, 10.59], [2.535, 7.626, 10.66], [8.916, 0.013, 10.566], [5.525, 1.94, 10.58], [5.426, 5.893, 10.584], [5.563, 9.614, 10.365], [8.87, 3.869, 10.577], [-5.592, 9.388, 11.919], [4.389, 7.193, 12.317], [12.125, -2.175, 12.743], [8.975, 0.067, 12.059], [5.567, -1.964, 12.111], [12.19, 5.784, 12.07], [2.246, 3.798, 12.086], [3.978, 6.481, 13.567], [5.565, 1.972, 12.075], [8.907, 3.81, 12.071], [12.133, 1.903, 12.053]], "held_atoms": [0, 1, 2, 3, 4, 5, 6, 7, 8, 9, 10, 11, 12, 13, 14, 15, 16, 17, 18, 19, 20, 21, 22, 23, 24, 25, 26, 27, 28, 29, 30, 31, 32, 33, 34, 35], "kicked_atoms": [85, 91], "direction_of_the_kick": [0, 0, 1], "moves_of_over_0.2_Å_by_the_end_of_the_trial_at_7.648_eV": {"Si 48": [-0.08, -0.02, 0.19], "Si 57": [-0.04, -0.03, 0.42], "Si 58": [0.02, -0.11, 0.17], "Si 63": [-0.21, -0.06, -0.13], "Si 64": [-0.18, 0.09, -0.23], "Si 66": [-0.12, -0.02, 0.6], "Si 67": [-0.01, -0.15, 0.26], "Si 70": [-0.25, -0.02, 0.24], "Si 78": [-0.43, 0.04, -0.33], "Si 81": [0.08, -0.18, -0.09], "Si 82": [0.03, -0.04, 0.66], "Si 84": [0.51, 0.23, 0.23], "Si 85": [1.61, 1.73, 5.08], "Si 86": [0.9, -0.19, 0.59], "H 87": [-0.29, -0.19, -0.01], "H 91": [1.44, 3.74, 3.18], "H 92": [-0.06, -0.2, 0.0]}}, "run_times": ["r²SCAN relaxation in VASP (95 atoms): 539 s on 32 vCPUs (AMD EPYC).", "single point in VASP (r²SCAN), 7 runs (93 to 95 atoms): 183 to 1,074 s each on 32 vCPUs (AMD EPYC, Intel Xeon).", "single points of a free atom or molecule in VASP, in several spin states (r²SCAN), 4 runs (2 atoms): 40 to 61 s each on 16 vCPUs (AMD EPYC).", "a leg of a r²SCAN trajectory in VASP, 18 runs (95 atoms): 3,825 to 5,390 s each on 32 vCPUs (AMD EPYC, Intel Xeon).", "single points in VASP (r²SCAN, r²SCAN+rVV10, PBEsol, RPBE), 2 runs (93 to 95 atoms): 185 to 1,452 s each on 32 vCPUs (AMD EPYC).", "single points of a free atom or molecule in VASP, in several spin states (r²SCAN, r²SCAN+rVV10, PBEsol, RPBE) (2 atoms): 80 s on 16 vCPUs (AMD EPYC).", "r²SCAN single point in VASP, with Bader's charges by critic2 (95 atoms): 206 s on 32 vCPUs (Intel Xeon).", "single points in VASP (r²SCAN, HSE06), 2 runs (93 to 95 atoms): 1,375 to 4,339 s each on 32 vCPUs (AMD EPYC, Intel Xeon).", "single points of a free atom or molecule in VASP, in several spin states (r²SCAN, HSE06) (2 atoms): 56 s on 16 vCPUs (AMD EPYC)."]}